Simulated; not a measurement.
{"formula": "Ca5SnS6", "space_group": "C2/m", "property": "refractive index and optical absorption", "method": {"name": "r²SCAN by independent particles, moved to HSE06's gap, without excitons, local fields, phonons or spin–orbit coupling", "program": "dft", "known_error": "In our tests on 54 crystals with direct gaps over 1.2 eV, it missed the refractive index measured below the gap by 3% on average, while Abbe numbers were about a quarter too high, and absorption near the edge was often only half the measured."}, "notes": ["The onsets share the error of HSE06's gap. In our tests on 150 semiconductors to which it gave 1 to 4 eV, HSE06 missed the measured gap by 0.3 eV on average, and was up to about 1 eV too narrow in ionic ones.", "Coordinates of k are in the reciprocal axes of the conventional cell.", "The remaining notes are on the crystal's structure and ground state.", "The gap in r²SCAN is typically 20 to 30% too narrow, by our tests."], "values": {"refractive_index_at_long_wavelengths": 2.34, "electronic_permittivity": 5.49, "refractive_index_at_589_nm": 2.47, "birefringence_at_long_wavelengths": 0.003, "birefringence_at_589_nm": 0.004, "abbe_number": 13, "onset_of_direct_absorption_at_1_per_μm_eV": 3.23, "onset_above_band_gap_eV": 0.56, "onset_of_direct_absorption_at_10_per_μm_eV": 3.83, "direct_absorption_at_589_nm_per_μm": 0, "efficiency_of_an_ideal_solar_cell_0.5_μm_thick_by_direct_absorption_percent": 2.2}, "structure": {"cell": {"a": 7.02, "b": 12.158, "c": 7.015, "beta": 109.49}, "sites": [["Ca", "2a", 0, 0, 0], ["Ca", "4g", 0, 0.3351, 0], ["Ca", "4h", 0, 0.1672, 0.5], ["Sn", "2d", 0, 0.5, 0.5], ["S", "4i", 0.2454, 0, 0.7534], ["S", "8j", 0.2462, 0.1694, 0.247]], "relaxed_in": "r²SCAN", "starting_structure": "a calculated one from the Alexandria database"}, "ground_state": {"method": "r²SCAN", "program": "dft", "energy_above_hull_meV_per_atom": 33, "magnetic_order": "none"}, "notes_on_the_results": {"notes": ["Every transition is moved up by 0.53 eV, which makes the least direct gap 2.99 eV, as in HSE06. The band gap in HSE06 is 2.68 eV, and without phonons nothing is absorbed between the two.", "The transition across r²SCAN's least direct gap, at the zone-boundary point k = (0, 1, 0), is forbidden or nearly so: its Kane energy 2|p|²/m is under 0.01 eV. The first transition at that point whose mean Kane energy is 1 eV or more lies 1.30 eV higher.", "Some polarisation reaches 1 per μm at 3.21 eV, and at 3.33 eV all of them do, a spread of 0.11 eV. The first polarisation lies at 7° from a and the last nearly perpendicular to the ab plane, 80° apart.", "Up to 10 eV, the mean ε₂, smoothed, has peaks of 5.6 at 4.5 eV and 12 at 5.7 eV.", "Sunlight (AM1.5G) offers 4.2 mA/cm² above the band gap of 2.68 eV, of which a film 500 nm thick on a mirror, with no reflection at its front, absorbs 1.0 by direct transitions. With only the radiative loss of a perfect absorber with that gap, a film's efficiency would be 2.2%. With so indirect a gap a real film also absorbs with a phonon's help, as silicon does, and could be far more efficient."]}, "run_times": {"this_property": ["HSE06 single point with band energies (12 atoms, 36 k-points, bands at 3 k-points): 27 s on 16 vCPUs (AMD EPYC).", "r²SCAN single point with independent-particle optics, 2 runs (12 atoms, 4×4×4 k-mesh): 20 s (1 k-point for the optics, 46 empty bands) and 8.1 min (78 empty bands) on 4 vCPUs (AMD EPYC).", "Together these used 41 vCPU-minutes."]}}